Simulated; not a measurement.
{"formula": "Ag2RhIn", "space_group": "P4/mmm", "property": "plasma frequency and Fermi velocity", "method": {"name": "r²SCAN", "program": "The DFT code and BoltzTraP2 26.3.1", "known_error": "In our tests on 28 metals, its plasma frequencies missed the measured ones by 13% in the median and were mostly too high, most of all in the magnets Fe and FeSn, at 1.7 and 2.6 times the measured."}, "notes": ["BoltzTraP2 interpolated the bands from 1781 irreducible k-points. The sums over the Fermi surface are at 300 K, without spin–orbit coupling. The plasma frequency is Drude's, unscreened. All electrons are taken to have one mean free path λ, which isn't calculated. Correlations that make electrons heavier are left out."], "structure": {"cell": {"a": 3.929, "c": 4.38}, "sites": [["Ag", "2e", 0, 0.5, 0.5], ["Rh", "1a", 0, 0, 0], ["In", "1c", 0.5, 0.5, 0]], "relaxed_in": "r²SCAN", "starting_structure": "a calculated one from the Alexandria database"}, "values": {"plasma_frequency_eV": 4.55, "rms_fermi_velocity_1e5_m_per_s": 7.86, "resistivity_times_mean_free_path_1e-16_ohm_m2": 19.8, "lowest_plasma_frequency_eV": 3.43, "highest_plasma_frequency_eV": 5.02, "resistivity_times_mean_free_path_along_best_axis_1e-16_ohm_m2": 17.1, "resistivity_times_mean_free_path_along_worst_axis_1e-16_ohm_m2": 29.1}, "ground_state": {"method": "r²SCAN", "program": "dft", "energy_above_hull_meV_per_atom": 108, "magnetic_order": "none"}, "notes_on_the_results": {"notes": ["The plasma frequency is 5.02 eV in the ab plane and 3.43 along c, with a root mean square of 4.55. On their own k-mesh, these sums have 0.22 states per eV and atom at the Fermi level.", "The resistivity times λ is 17.1 × 10⁻¹⁶ Ω m² in the ab plane and 29.1 along c, with a harmonic mean of 19.8."]}, "run_times": {"this_property": ["r²SCAN single point with band energies, 6 runs (4 atoms, 588 k-points): from 10 s (bands at 112 k-points) to 22 s (bands at 675 k-points) on 4 vCPUs (Intel Xeon), summing to 94 s.", "r²SCAN single point with band energies (4 atoms, 588 k-points, bands at 1,781 k-points): 12 s on 16 vCPUs (Intel Xeon).", "BoltzTraP2, band interpolation and Boltzmann transport, 4 runs (4 atoms, 3 bands): from 7 s (112 irreducible k-points) to 22 s (1,781 irreducible k-points) on 4 vCPUs (AMD EPYC), summing to 45 s.", "Together these used 12 vCPU-minutes."]}}